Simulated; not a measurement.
{"series": "Ions by the loss of Et from ZrEtClₙ, in the gas", "what_changes": "the number of Cl ligands, n", "about": "These values are gathered from the members' own records, and the series may have further members that aren't given here. A pair of members is compared in the methods that have both. The methods disagree on it if two put it in opposite orders, each by more than any stated margin, and it's otherwise too close to tell if one is within that margin. Signs are counted likewise. A percentage is null where the mean size is within the margin. Agreement between methods doesn't show that they're right.", "quantities": [{"quantity": "the threshold at 0 K of dissociative attachment, with the electron on what is lost, in eV", "methods_and_checks": ["A threshold is the least energy that an electron has to bring for the parts at rest, with no barrier or resonance calculated, and a negative one means that the step gives out energy. Single points in PySCF, in a triple-zeta basis with diffuse functions (quadruple zeta for CCSD(T)), on ωB97X-D3(BJ) structures, with a shared spin–orbit shift and, unless the value is vertical, zero-point energy. A member may never have been made. Each ion has the lowest form that any start reached. Other isomers weren't searched for, and may lie lower. Thresholds of attachment aren't checked against measurements."], "members": [{"member": "e⁻ + ZrEt → Zr + C2H5⁻", "note": "The methods disagree on the spin of ZrEt: the quartet is lower in PBE0-D3(BJ) and r²SCAN-D4, by up to 0.14 eV. The relaxed ZrEt is taken as the doublet in every method. One determinant may give only part of the spin–orbit lowering of the free Zr, so thresholds that produce it may be too high.", "ωB97M-V": 2.58, "PBE0-D3(BJ)": 2.87, "r²SCAN-D4": 2.83, "B2GP-PLYP-D3(BJ)": 2.64, "CCSD(T)": 2.61}, {"member": "e⁻ + ZrEtCl → ZrCl + C2H5⁻", "note": "ZrEtCl has 1 further Zr–C contact at a bonding distance (2.60 Å) and 1 further Zr–H contact at a bonding distance (2.17 Å). The singlet of ZrEtCl lies too close to its triplet to be sure of its spin. The doublet of ZrCl lies too close to its quartet to be sure of its spin.", "ωB97M-V": 3.21, "PBE0-D3(BJ)": 3.28, "r²SCAN-D4": 3.22, "B2GP-PLYP-D3(BJ)": 3.35, "CCSD(T)": 3.3}, {"member": "e⁻ + ZrEtCl2 → ZrCl2 + C2H5⁻", "note": "ZrEtCl2 has 1 further Zr–C contact at a bonding distance (2.58 Å) and 1 further Zr–H contact at a bonding distance (2.15 Å).", "ωB97M-V": 3.25, "PBE0-D3(BJ)": 3.33, "r²SCAN-D4": 3.29, "B2GP-PLYP-D3(BJ)": 3.32, "CCSD(T)": 3.26}, {"member": "e⁻ + ZrEtCl3 → ZrCl3 + C2H5⁻", "ωB97M-V": 3.04, "PBE0-D3(BJ)": 3.14, "r²SCAN-D4": 3.08, "B2GP-PLYP-D3(BJ)": 3.19, "CCSD(T)": 3.07}], "agreement": {"margin": 0.05, "all methods": {"on_each_member's_sign": {"agree": 4, "disagree": 0}, "on_each_pair's_order": {"agree": 5, "disagree": 0, "too_close_to_tell": 1}}, "PBE0-D3(BJ) against ωB97M-V": {"on_each_member's_sign": {"agree": 4, "disagree": 0}, "on_each_pair's_order": {"agree": 5, "disagree": 0, "too_close_to_tell": 1}, "mean_difference": 0.135, "mean_absolute_difference_as_percent_of_the_mean_size": 4.5, "mean_absolute_difference_in_changes_between_members_as_percent_of_their_mean_size": 31.2}, "r²SCAN-D4 against ωB97M-V": {"on_each_member's_sign": {"agree": 4, "disagree": 0}, "on_each_pair's_order": {"agree": 5, "disagree": 0, "too_close_to_tell": 1}, "mean_difference": 0.085, "mean_absolute_difference_as_percent_of_the_mean_size": 2.8, "mean_absolute_difference_in_changes_between_members_as_percent_of_their_mean_size": 33.0}, "B2GP-PLYP-D3(BJ) against ωB97M-V": {"on_each_member's_sign": {"agree": 4, "disagree": 0}, "on_each_pair's_order": {"agree": 5, "disagree": 0, "too_close_to_tell": 1}, "mean_difference": 0.105, "mean_absolute_difference_as_percent_of_the_mean_size": 3.5, "mean_absolute_difference_in_changes_between_members_as_percent_of_their_mean_size": 15.6}, "CCSD(T) against ωB97M-V": {"on_each_member's_sign": {"agree": 4, "disagree": 0}, "on_each_pair's_order": {"agree": 5, "disagree": 0, "too_close_to_tell": 1}, "mean_difference": 0.04, "mean_absolute_difference_as_percent_of_the_mean_size": 1.3, "mean_absolute_difference_in_changes_between_members_as_percent_of_their_mean_size": 11.0}}}, {"quantity": "the threshold at 0 K of dissociative ionisation, in eV", "methods_and_checks": ["A threshold is the least energy that an electron has to bring for the parts at rest, with no barrier or resonance calculated, and a negative one means that the step gives out energy. Single points in PySCF, in a triple-zeta basis with diffuse functions (quadruple zeta for CCSD(T)), on ωB97X-D3(BJ) structures, with a shared spin–orbit shift and, unless the value is vertical, zero-point energy. A member may never have been made. Each ion has the lowest form that any start reached. Other isomers weren't searched for, and may lie lower. The check that follows covers only the members that are marked as within it. On 16 measured thresholds of dissociative ionisation (of halomethanes, three hydrides and three carbonyls), ωB97M-V is off by a mean of 0.25 eV (2.1%), which passes the limit of 3% that was set beforehand, as do its trends."], "members": [{"member": "e⁻ + ZrEt → Zr⁺ + C2H5 + 2 e⁻", "note": "The methods disagree on the spin of ZrEt: the quartet is lower in PBE0-D3(BJ) and r²SCAN-D4, by up to 0.14 eV. The relaxed ZrEt is taken as the doublet in every method. One determinant may give only part of the spin–orbit lowering of the free Zr⁺, so thresholds that produce it may be too high.", "ωB97M-V": 8.89, "PBE0-D3(BJ)": 8.8, "r²SCAN-D4": 8.74, "B2GP-PLYP-D3(BJ)": 8.82, "CCSD(T)": 9.01}, {"member": "e⁻ + ZrEtCl → ZrCl⁺ + C2H5 + 2 e⁻", "note": "ZrEtCl has 1 further Zr–C contact at a bonding distance (2.60 Å) and 1 further Zr–H contact at a bonding distance (2.17 Å). The singlet of ZrEtCl lies too close to its triplet to be sure of its spin.", "ωB97M-V": 9.48, "PBE0-D3(BJ)": 9.52, "r²SCAN-D4": 9.44, "B2GP-PLYP-D3(BJ)": 9.47, "CCSD(T)": 9.56}, {"member": "e⁻ + ZrEtCl2 → ZrCl2⁺ + C2H5 + 2 e⁻", "note": "ZrEtCl2 has 1 further Zr–C contact at a bonding distance (2.58 Å) and 1 further Zr–H contact at a bonding distance (2.15 Å).", "ωB97M-V": 10.2, "PBE0-D3(BJ)": 10.16, "r²SCAN-D4": 10.05, "B2GP-PLYP-D3(BJ)": 10.22, "CCSD(T)": 10.29}, {"member": "e⁻ + ZrEtCl3 → ZrCl3⁺ + C2H5 + 2 e⁻", "ωB97M-V": 10.69, "PBE0-D3(BJ)": 10.56, "r²SCAN-D4": 10.41, "B2GP-PLYP-D3(BJ)": 10.68, "CCSD(T)": 10.73}], "agreement": {"margin": 0.05, "all methods": {"on_each_member's_sign": {"agree": 4, "disagree": 0}, "on_each_pair's_order": {"agree": 6, "disagree": 0}}, "PBE0-D3(BJ) against ωB97M-V": {"on_each_member's_sign": {"agree": 4, "disagree": 0}, "on_each_pair's_order": {"agree": 6, "disagree": 0}, "mean_difference": -0.055, "mean_absolute_difference_as_percent_of_the_mean_size": 0.8, "mean_absolute_difference_in_changes_between_members_as_percent_of_their_mean_size": 9.2}, "r²SCAN-D4 against ωB97M-V": {"on_each_member's_sign": {"agree": 4, "disagree": 0}, "on_each_pair's_order": {"agree": 6, "disagree": 0}, "mean_difference": -0.155, "mean_absolute_difference_as_percent_of_the_mean_size": 1.6, "mean_absolute_difference_in_changes_between_members_as_percent_of_their_mean_size": 11.8}, "B2GP-PLYP-D3(BJ) against ωB97M-V": {"on_each_member's_sign": {"agree": 4, "disagree": 0}, "on_each_pair's_order": {"agree": 6, "disagree": 0}, "mean_difference": -0.0175, "mean_absolute_difference_as_percent_of_the_mean_size": 0.3, "mean_absolute_difference_in_changes_between_members_as_percent_of_their_mean_size": 4.4}, "CCSD(T) against ωB97M-V": {"on_each_member's_sign": {"agree": 4, "disagree": 0}, "on_each_pair's_order": {"agree": 6, "disagree": 0}, "mean_difference": 0.0825, "mean_absolute_difference_as_percent_of_the_mean_size": 0.8, "mean_absolute_difference_in_changes_between_members_as_percent_of_their_mean_size": 4.1}}}, {"quantity": "the threshold at 0 K of dissociative attachment, with the electron on what remains, in eV", "methods_and_checks": ["A threshold is the least energy that an electron has to bring for the parts at rest, with no barrier or resonance calculated, and a negative one means that the step gives out energy. Single points in PySCF, in a triple-zeta basis with diffuse functions (quadruple zeta for CCSD(T)), on ωB97X-D3(BJ) structures, with a shared spin–orbit shift and, unless the value is vertical, zero-point energy. A member may never have been made. Each ion has the lowest form that any start reached. Other isomers weren't searched for, and may lie lower. Thresholds of attachment aren't checked against measurements."], "members": [{"member": "e⁻ + ZrEt → Zr⁻ + C2H5", "note": "The methods disagree on the spin of ZrEt: the quartet is lower in PBE0-D3(BJ) and r²SCAN-D4, by up to 0.14 eV. The relaxed ZrEt is taken as the doublet in every method. One determinant may give only part of the spin–orbit lowering of the free Zr⁻, so thresholds that produce it may be too high.", "ωB97M-V": 2.04, "PBE0-D3(BJ)": 1.87, "r²SCAN-D4": 1.72, "B2GP-PLYP-D3(BJ)": 2.11, "CCSD(T)": 2.08}, {"member": "e⁻ + ZrEtCl → ZrCl⁻ + C2H5", "note": "ZrEtCl has 1 further Zr–C contact at a bonding distance (2.60 Å) and 1 further Zr–H contact at a bonding distance (2.17 Å). The singlet of ZrEtCl lies too close to its triplet to be sure of its spin. In the reference determinant of B2GP-PLYP-D3(BJ), ZrCl⁻ is a mixture of spins (⟨S²⟩ is 2.22, against 2.00 for a pure triplet), which makes B2GP-PLYP-D3(BJ) less sure.", "ωB97M-V": 1.83, "PBE0-D3(BJ)": 1.95, "r²SCAN-D4": 1.88, "B2GP-PLYP-D3(BJ)": 1.94, "CCSD(T)": 1.78}, {"member": "e⁻ + ZrEtCl2 → ZrCl2⁻ + C2H5", "note": "ZrEtCl2 has 1 further Zr–C contact at a bonding distance (2.58 Å) and 1 further Zr–H contact at a bonding distance (2.15 Å).", "ωB97M-V": 1.45, "PBE0-D3(BJ)": 1.67, "r²SCAN-D4": 1.52, "B2GP-PLYP-D3(BJ)": 1.52, "CCSD(T)": 1.45}, {"member": "e⁻ + ZrEtCl3 → ZrCl3⁻ + C2H5", "note": "The methods disagree on the spin of ZrCl3⁻: the triplet is lower in PBE0-D3(BJ), by up to 0.02 eV. The relaxed ZrCl3⁻ is taken as the singlet in every method. In the reference determinant of B2GP-PLYP-D3(BJ), ZrCl3⁻ is a mixture of spins (⟨S²⟩ is 0.62, against 0.00 for a pure singlet), which makes B2GP-PLYP-D3(BJ) less sure.", "ωB97M-V": 1.38, "PBE0-D3(BJ)": 1.46, "r²SCAN-D4": 1.36, "B2GP-PLYP-D3(BJ)": 1.55, "CCSD(T)": 1.39}], "agreement": {"margin": 0.05, "all methods": {"on_each_member's_sign": {"agree": 4, "disagree": 0}, "on_each_pair's_order": {"agree": 4, "disagree": 1, "too_close_to_tell": 1}}, "PBE0-D3(BJ) against ωB97M-V": {"on_each_member's_sign": {"agree": 4, "disagree": 0}, "on_each_pair's_order": {"agree": 5, "disagree": 1}, "mean_difference": 0.0625, "mean_absolute_difference_as_percent_of_the_mean_size": 8.8, "mean_absolute_difference_in_changes_between_members_as_percent_of_their_mean_size": 51.3}, "r²SCAN-D4 against ωB97M-V": {"on_each_member's_sign": {"agree": 4, "disagree": 0}, "on_each_pair's_order": {"agree": 5, "disagree": 1}, "mean_difference": -0.055, "mean_absolute_difference_as_percent_of_the_mean_size": 6.9, "mean_absolute_difference_in_changes_between_members_as_percent_of_their_mean_size": 52.5}, "B2GP-PLYP-D3(BJ) against ωB97M-V": {"on_each_member's_sign": {"agree": 4, "disagree": 0}, "on_each_pair's_order": {"agree": 5, "disagree": 0, "too_close_to_tell": 1}, "mean_difference": 0.105, "mean_absolute_difference_as_percent_of_the_mean_size": 6.3, "mean_absolute_difference_in_changes_between_members_as_percent_of_their_mean_size": 14.4}, "CCSD(T) against ωB97M-V": {"on_each_member's_sign": {"agree": 4, "disagree": 0}, "on_each_pair's_order": {"agree": 6, "disagree": 0}, "mean_difference": 0.0, "mean_absolute_difference_as_percent_of_the_mean_size": 1.5, "mean_absolute_difference_in_changes_between_members_as_percent_of_their_mean_size": 11.9}}}]}